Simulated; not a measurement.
{"formula": "ScFe2BP", "space_group": "I4mm", "property": "orbital make-up of the electronic states", "method": {"name": "r²SCAN, with Löwdin's projections of the states", "program": "our DFT code", "known_error": "In our tests on 61 crystals, our DFT code and VASP agreed within 0.05 eV on a centre and 1 point on a share nine times in ten, but another choice of orbitals often changes a share by 10 to 60% of itself, and typically moves a centre by 0.1 eV, or by 0.3 for an early metal's d and 0.7 for a metal's p."}, "notes": ["Our DFT code projects the states on free atoms' orbitals, made orthogonal by Löwdin's method, and our own script averages over energy, so counts and shares are approximate.", "A shell's centre is the mean energy of the middle 80% of its filled states, over all its element's atoms, and its marks are the means around their 10% and 90% points. Its count includes its share of the bonds, so a formally empty shell has one too.", "Energies are from the Fermi level, and states are counted down to −12 eV, or −17 for Sc 3d, B 2p and P 3p. A shell may have gaps between its marks, so its centre is a mean and needn't be a level. Weight in a distant band can pull a mark far out, and the centre too.", "Densities of states are of both spins, and are converged to about 5%, except beside narrow peaks and in dips. Those at the Fermi level are averaged over about 0.1 eV, so beside a steep edge they take in its tail.", "The rest of the states lies in shells that aren't named, such as most elements' outer s, or in no orbital, as between the atoms. Most metals' empty p shells aren't projected on, so their neighbours' counts and shares take in part of that weight.", "The d shell of Sc is wide enough to take in part of the neighbours' states, so its weight in the filled states and at the Fermi level can be too high.", "The remaining notes are on the crystal's structure and ground state.", "r²SCAN puts the magnetic metals Cr, Fe and Co too low in energy beside many of their compounds, so one that has been made can seem unstable, most of all where that element is among its competing phases.", "r²SCAN can give a metal moments that are too large, or that the real one lacks, and can choose the wrong order."], "structure": {"cell": {"a": 3.539, "c": 9.597}, "sites": [["Sc", "2a", 0, 0, 0], ["Fe", "4b", 0, 0.5, 0.2385], ["B", "2a", 0, 0, 0.6025], ["P", "2a", 0, 0, 0.3973]], "relaxed_in": "r²SCAN", "starting_structure": "a calculated one from the Open Quantum Materials Database"}, "values": {"filled_shells": {"Sc 3d": {"electrons_per_atom": 2.0, "centre_eV": -3.03, "lower_mark_eV": -8.3, "upper_mark_eV": -0.6}, "Fe 3d": {"electrons_per_atom": 6.7, "centre_eV": -3.02, "lower_mark_eV": -5.3, "upper_mark_eV": -1.1}, "B 2p": {"electrons_per_atom": 2.9, "centre_eV": -4.04, "lower_mark_eV": -7.9, "upper_mark_eV": -1.5}, "P 3p": {"electrons_per_atom": 3.8, "centre_eV": -5.3, "lower_mark_eV": -8.2, "upper_mark_eV": -2.0}}, "states_at_the_fermi_level_per_eV_per_atom": 0.41, "mean_states_per_eV_per_atom_in_ranges_from_the_fermi_level": {"−1.5 to 0 eV": 0.45, "−0.3 to 0 eV": 0.32, "0 to 0.3 eV": 0.46, "0 to 1.5 eV": 0.67}, "shares_at_the_fermi_level_percent": {"Fe 3d": 54, "Sc 3d": 22, "B 2p": 11, "P 3p": 5, "the rest": 7}, "states_at_the_fermi_level_per_eV_per_atom_of_its_element": {"Sc 3d": 0.46, "Fe 3d": 0.56, "B 2p": 0.23, "P 3p": 0.1}}, "ground_state": {"method": "r²SCAN", "program": "our DFT code", "energy_above_hull_meV_per_atom": 143, "magnetic_order": "ferromagnetic"}, "notes_on_the_results": {"notes": ["Within 1.5 eV of the Fermi level the density of states, per eV and atom and averaged over about 0.1 eV, is highest (1.07) at +0.95 eV. It stays above half of that from +0.53 to +1.38 eV. Within 1.5 eV of the Fermi level it is lowest (0.28) at −0.25 eV."]}, "run_times": {"this_property": ["Our DFT code, r²SCAN single point with density of states (5 atoms, 11×11×11 k-mesh, 20×20×20 k-mesh for the density of states, spin-polarised): 31 s on 16 vCPUs (AMD EPYC)."]}}